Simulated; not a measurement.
{"formula": "Sr3Al3NbSi2O14", "space_group": "P321", "property": "spin–orbit splittings at the band edges", "method": {"name": "r²SCAN with spin–orbit coupling", "program": "dft", "known_error": "In our tests on 11 semiconductors with no atom heavier than tellurium, r²SCAN's split-off energies were typically 5% under the measured ones (in Carrier and Wei, arXiv:cond-mat/0403409), while its gaps are usually too narrow, and its spin splittings have had only one test against measurement (Sakano et al., arXiv:1205.3005)."}, "notes": ["The bands, and so the gap, were made self-consistent with spin–orbit coupling, with no atom moved.", "The remaining notes are on the crystal's structure and ground state.", "In a wide-gap oxide of Ti, V, Nb, Ta, Mo or W, the gap in r²SCAN is typically 0 to 15% below the measured edge of absorption, by our tests."], "caution": "Some of these results are doubtful; see the notes after them.", "values": {"r²SCAN_gap_without_the_coupling_eV": 4.52, "r²SCAN_gap_with_the_coupling_eV": 4.51, "valence_top_at": "K", "conduction_bottom_at": "Γ", "valence_spin_splitting_meV": 0, "conduction_spin_splitting_meV": 0, "conduction_spin_splitting_coefficient_α_eV_Å": "under 0.05"}, "structure": {"cell": {"a": 8.229, "c": 5.009}, "sites": [["Sr", "3e", 0.426, 0, 0], ["Al", "3f", 0.7421, 0, 0.5], ["Nb", "1a", 0, 0, 0], ["Si", "2d", "1/3", "2/3", 0.4708], ["O", "2d", "1/3", "2/3", 0.7896], ["O", "6g", 0.1026, 0.2231, 0.7632], ["O", "6g", 0.1649, 0.6938, 0.3412]], "relaxed_in": "r²SCAN", "starting_structure": "a calculated one from the Materials Cloud three-dimensional crystals database, as copied in the data set Massive Atomic Diversity"}, "ground_state": {"method": "r²SCAN", "program": "dft", "energy_above_hull_meV_per_atom": 0, "magnetic_order": "none"}, "notes_on_the_results": {"notes": ["Without the coupling, the conduction edge at Γ has three levels within 250 meV. With it, the second pair of levels there lies 219 meV higher than the first, and the third 309 meV higher. The closest fit to one threefold level has a split-off energy of 118 meV, with the reverse of the coupling's sign in p orbitals. That doesn't count as a value, since unrelated levels can fit an energy so far under their spread by chance.", "Without the coupling, the valence edge isn't a threefold level that lies clear of the other bands, so it gets no split-off energy.", "Spins at the valence edge: the band's two branches lie within 1 meV of each other. The edge is a valley away from the k-points at which time reversal makes them meet, so it has no Rashba coefficient.", "Spins at the conduction edge: the band's two branches lie within 1 meV of each other. Near Γ they have no splitting that is linear in k, or one with a coefficient under 0.05 eV Å."]}, "run_times": {"this_property": ["r²SCAN+SOC single point with band energies (23 atoms, 36 k-points, with a search for the band edges): 3.6 min on 16 vCPUs (AMD EPYC)."]}}